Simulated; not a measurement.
{"material": "SiH on Bi₂Se₃", "family": "stacked monolayers of unlike semiconductors", "design": {"first": "Bi2Se3", "second": "SiH"}, "what": "The band offsets of one monolayer on another. The barrier for an electron is the second sheet's conduction edge less the first's, and for a hole the first's valence edge less the second's. Where a sheet's two faces are of different elements, the one named last faces the other sheet. A polar sheet's free structure may be given either way up. No sheet's stability was tested. Structures are Cartesian, in Å.", "method": "The programs are VASP 6.6.1 (our patched build r9) and our DFT code, both without spin polarisation. Each free sheet is relaxed in r²SCAN+rVV10 in VASP, within its structure type, after a rough relaxation in PBEsol. Its band edges against the vacuum are from HSE06 in VASP, plus a shift by spin–orbit coupling. Its r²SCAN edges, which are given for comparison, are also VASP's, without the coupling. For Bi₂Se₃, the spin–orbit shift is the difference between HSE06's bands with and without the coupling, in our DFT code. That sheet's bands are then interpolated onto a finer k-mesh, with the help of r²SCAN's bands with the coupling, also from our DFT code. For SiH, the spin–orbit shift is from r²SCAN in VASP. A slightly strained common cell gives the spacing, the binding and the dipole that joining makes, which is added to the offsets. The stack is relaxed in r²SCAN+rVV10 in VASP, with no dipole correction, and then in our DFT code, with a dipole correction, to forces of 0.03 eV/Å. Its binding and dipole are from single points in r²SCAN+rVV10 in our DFT code, with a dipole correction and without spin–orbit coupling. The common cell stands for a twisted or incommensurate stack, on which the spacing and binding depend. The sheets' mixing of states and screening of each other are left out, as are excitons, and an alloy is one ordered cell. The check against measurements used only VASP, with spin–orbit shifts from r²SCAN, so the steps in our DFT code are untested against measurement.", "check_against_measurements": {"summary": "No barrier for electrons was scored against a measurement in this family. Five between dichalcogenides of Mo, W or Pt were missed by 0.07 eV on average (Baranowski 2017, Li 2021, Catanzaro 2023, Zhao 2024, Zhang 2025). The one that was found for another sheet, from MoS₂ into BN, is converted from two measurements for holes that disagree (Xing 2020, Huberich 2026), and the calculation is 1.3 eV under their mean. The barrier for holes failed its check, mostly through doubtful measurements that it missed by up to 2.8 eV, as from WSe₂ into SnS₂ (Zribi 2019). It was 0.4 to 0.5 eV too small into BN from three dichalcogenides (Ulstrup 2019, Sushko 2020, Magorrian 2022), and 0.4 too large from MoSe₂ into PbI₂ (Xiao 2020). From WS₂ into GaS it is 0.97 eV, against 0.58 for stoichiometric GaS and 0.92 for a sulphur-poor film (Lu 2021). The least change below is a guess from those misses. No binding energy was checked.", "properties": {"barrier for electrons": {"bar": "unchecked", "least_change_taken_as_resolved": "0.6 eV"}}, "failed": {"barrier for holes": "an error in a change of 1.12 eV, against a bar of 0.35 and 1.07 for predicting no change, mostly through three doubtful measurements among nine"}}, "caution": "Some of these results are doubtful; see the notes after them.", "first": {"name": "Bi2Se3", "formula": "Bi2Se3", "structure_type": "five planes, like Bi₂Te₃", "edges_against_the_facing_vacuum_eV": {"r2SCAN": {"valence": -6.202, "conduction": -4.97}, "HSE06": {"valence": -6.421, "conduction": -4.964}, "HSE06_with_spin_orbit_shift": {"valence": -6.317, "conduction": -5.525}}, "edges_in_this_cell's_zone": ["0.41 Å⁻¹ from Γ", "Γ"], "gap_eV": 0.792, "least_direct_gap_eV": 1.094, "vacuum_rise_from_far_to_facing_side_eV": -0.0, "before_relaxing": {"symbols": ["Se", "Bi", "Se", "Bi", "Se"], "cell": [[4.23, 0.0, 0.0], [-2.115, 3.663287, 0.0], [0.0, 0.0, 19.64]], "positions": [[0.0, 0.0, 7.0], [0.0, 2.442192, 8.41], [2.115, 1.221096, 9.82], [0.0, 0.0, 11.23], [0.0, 2.442192, 12.64]]}, "relaxed": {"symbols": ["Se", "Bi", "Se", "Bi", "Se"], "cell": [[4.131116, 0.0, 0.0], [-2.065558, 3.577652, 0.0], [0.0, 0.0, 21.00581]], "positions": [[0.0, 0.0, 7.0], [0.0, 2.385101, 8.558279], [2.065558, 1.192551, 10.502905], [-0.0, 0.0, 12.447531], [0.0, 2.385101, 14.00581]]}}, "second": {"name": "SiH", "formula": "SiH", "structure_type": "a honeycomb capped on both sides", "edges_against_the_facing_vacuum_eV": {"r2SCAN": {"valence": -5.288, "conduction": -2.831}, "HSE06": {"valence": -5.566, "conduction": -2.642}, "HSE06_with_spin_orbit_shift": {"valence": -5.55, "conduction": -2.643}}, "edges_in_this_cell's_zone": ["Γ", "M"], "gap_eV": 2.907, "least_direct_gap_eV": 3.195, "vacuum_rise_from_far_to_facing_side_eV": -0.0, "before_relaxing": {"symbols": ["H", "Si", "Si", "H"], "cell": [[3.7074, 0.0, 0.0], [-1.8537, 3.210703, 0.0], [0.0, 0.0, 17.428893]], "positions": [[0.0, 0.0, 7.0], [0.0, 0.0, 8.42], [-0.0, 2.140468, 9.008893], [-0.0, 2.140468, 10.428893]]}, "relaxed": {"symbols": ["H", "Si", "Si", "H"], "cell": [[3.856507, 0.0, 0.0], [-1.928253, 3.339833, 0.0], [0.0, 0.0, 17.708693]], "positions": [[0.0, 0.0, 7.0], [0.0, 0.0, 8.491607], [0.0, 2.226555, 9.217086], [0.0, 2.226555, 10.708693]]}}, "alignment": "type II, with electrons in Bi₂Se₃ and holes in SiH, 0.07 eV apart", "barriers_from_first_into_second_eV": {"electron": 2.838, "hole": -0.723}, "stack": {"principal_strains": [[-0.0141, -0.0141], [0.0147, 0.0147]], "spacing_A": 2.573, "rigid_binding_meV_per_A2": 8.66, "rise_of_second_sheet_by_the_dipole_eV": -0.044, "before_relaxing": {"symbols": ["Se", "Bi", "Se", "Bi", "Se", "Se", "Bi", "Se", "Bi", "Se", "Se", "Bi", "Se", "Bi", "Se", "Se", "Bi", "Se", "Bi", "Se", "Se", "Bi", "Se", "Bi", "Se", "Se", "Bi", "Se", "Bi", "Se", "Se", "Bi", "Se", "Bi", "Se", "Se", "Bi", "Se", "Bi", "Se", "Se", "Bi", "Se", "Bi", "Se", "Se", "Bi", "Se", "Bi", "Se", "Se", "Bi", "Se", "Bi", "Se", "Se", "Bi", "Se", "Bi", "Se", "H", "Si", "Si", "H", "H", "Si", "Si", "H", "H", "Si", "Si", "H", "H", "Si", "Si", "H", "H", "Si", "Si", "H", "H", "Si", "Si", "H", "H", "Si", "Si", "H", "H", "Si", "Si", "H", "H", "Si", "Si", "H", "H", "Si", "Si", "H", "H", "Si", "Si", "H", "H", "Si", "Si", "H", "H", "Si", "Si", "H"], "cell": [[14.10918, 0.0, 0.0], [-7.05459, 12.218907, 0.0], [0.0, 0.0, 27.432503]], "positions": [[-3.527295, 10.182422, 7.0], [-1.175765, 10.182422, 8.558279], [-2.35153, 8.145938, 10.502905], [-3.527295, 10.182422, 12.447531], [-1.175765, 10.182422, 14.00581], [-3.527295, 6.109453, 7.0], [-1.175765, 6.109453, 8.558279], [-2.35153, 4.072969, 10.502905], [-3.527295, 6.109453, 12.447531], [-1.175765, 6.109453, 14.00581], [-0.0, 8.145938, 7.0], [2.35153, 8.145938, 8.558279], [1.175765, 6.109453, 10.502905], [-0.0, 8.145938, 12.447531], [2.35153, 8.145938, 14.00581], [3.527295, 10.182422, 7.0], [5.878825, 10.182422, 8.558279], [4.70306, 8.145938, 10.502905], [3.527295, 10.182422, 12.447531], [5.878825, 10.182422, 14.00581], [-0.0, 4.072969, 7.0], [2.35153, 4.072969, 8.558279], [1.175765, 2.036484, 10.502905], [-0.0, 4.072969, 12.447531], [2.35153, 4.072969, 14.00581], [3.527295, 6.109453, 7.0], [5.878825, 6.109453, 8.558279], [4.70306, 4.072969, 10.502905], [3.527295, 6.109453, 12.447531], [5.878825, 6.109453, 14.00581], [7.05459, 8.145938, 7.0], [-4.70306, 8.145938, 8.558279], [8.230355, 6.109453, 10.502905], [7.05459, 8.145938, 12.447531], [-4.70306, 8.145938, 14.00581], [0.0, 0.0, 7.0], [2.35153, 0.0, 8.558279], [-5.878825, 10.182422, 10.502905], [0.0, 0.0, 12.447531], [2.35153, 0.0, 14.00581], [3.527295, 2.036484, 7.0], [5.878825, 2.036484, 8.558279], [4.70306, 0.0, 10.502905], [3.527295, 2.036484, 12.447531], [5.878825, 2.036484, 14.00581], [7.05459, 4.072969, 7.0], [9.40612, 4.072969, 8.558279], [8.230355, 2.036484, 10.502905], [7.05459, 4.072969, 12.447531], [9.40612, 4.072969, 14.00581], [7.05459, 0.0, 7.0], [9.40612, 0.0, 8.558279], [1.175765, 10.182422, 10.502905], [7.05459, 0.0, 12.447531], [9.40612, 0.0, 14.00581], [10.581885, 2.036484, 7.0], [-1.175765, 2.036484, 8.558279], [11.75765, 0.0, 10.502905], [10.581885, 2.036484, 12.447531], [-1.175765, 2.036484, 14.00581], [11.705876, 2.989748, 20.432503], [11.705876, 2.989748, 18.940896], [10.077894, 1.423221, 18.215417], [10.077894, 1.423221, 16.72381], [8.992572, 5.809495, 20.432503], [8.992572, 5.809495, 18.940896], [7.364591, 4.242969, 18.215417], [7.364591, 4.242969, 16.72381], [7.907251, 2.049832, 20.432503], [7.907251, 2.049832, 18.940896], [6.279269, 0.483305, 18.215417], [6.279269, 0.483305, 16.72381], [6.279268, 8.629243, 20.432503], [6.279268, 8.629243, 18.940896], [4.651287, 7.062716, 18.215417], [4.651287, 7.062716, 16.72381], [5.193947, 4.869579, 20.432503], [5.193947, 4.869579, 18.940896], [3.565965, 3.303053, 18.215417], [3.565965, 3.303053, 16.72381], [4.108625, 1.109916, 20.432503], [4.108625, 1.109916, 18.940896], [-4.573947, 11.762296, 18.215417], [-4.573947, 11.762296, 16.72381], [3.565965, 11.448991, 20.432503], [3.565965, 11.448991, 18.940896], [1.937983, 9.882464, 18.215417], [1.937983, 9.882464, 16.72381], [2.480643, 7.689327, 20.432503], [2.480643, 7.689327, 18.940896], [0.852661, 6.122801, 18.215417], [0.852661, 6.122801, 16.72381], [1.395322, 3.929664, 20.432503], [1.395322, 3.929664, 18.940896], [-0.23266, 2.363137, 18.215417], [-0.23266, 2.363137, 16.72381], [0.31, 0.17, 20.432503], [0.31, 0.17, 18.940896], [5.736608, 10.82238, 18.215417], [5.736608, 10.82238, 16.72381], [-0.232661, 10.509075, 20.432503], [-0.232661, 10.509075, 18.940896], [-1.860643, 8.942548, 18.215417], [-1.860643, 8.942548, 16.72381], [-1.317982, 6.749411, 20.432503], [-1.317982, 6.749411, 18.940896], [11.163216, 5.182885, 18.215417], [11.163216, 5.182885, 16.72381], [-4.031286, 9.569159, 20.432503], [-4.031286, 9.569159, 18.940896], [8.449912, 8.002632, 18.215417], [8.449912, 8.002632, 16.72381]]}, "relaxed": {"symbols": ["Se", "Bi", "Se", "Bi", "Se", "Se", "Bi", "Se", "Bi", "Se", "Se", "Bi", "Se", "Bi", "Se", "Se", "Bi", "Se", "Bi", "Se", "Se", "Bi", "Se", "Bi", "Se", "Se", "Bi", "Se", "Bi", "Se", "Se", "Bi", "Se", "Bi", "Se", "Se", "Bi", "Se", "Bi", "Se", "Se", "Bi", "Se", "Bi", "Se", "Se", "Bi", "Se", "Bi", "Se", "Se", "Bi", "Se", "Bi", "Se", "Se", "Bi", "Se", "Bi", "Se", "H", "Si", "Si", "H", "H", "Si", "Si", "H", "H", "Si", "Si", "H", "H", "Si", "Si", "H", "H", "Si", "Si", "H", "H", "Si", "Si", "H", "H", "Si", "Si", "H", "H", "Si", "Si", "H", "H", "Si", "Si", "H", "H", "Si", "Si", "H", "H", "Si", "Si", "H", "H", "Si", "Si", "H", "H", "Si", "Si", "H"], "cell": [[14.10918, 0.0, 0.0], [-7.05459, 12.218907, 0.0], [0.0, 0.0, 27.435158]], "positions": [[-3.520395, 10.181692, 7.030654], [-1.171455, 10.179261, 8.617024], [-2.341507, 8.139183, 10.590855], [-3.5138, 10.184025, 12.534529], [-1.161748, 10.198897, 14.135208], [10.594272, 6.107416, 7.028284], [-1.172957, 6.100259, 8.619377], [-2.353373, 4.059454, 10.57518], [10.592386, 6.100588, 12.54917], [-1.177437, 6.109087, 14.144184], [0.006141, 8.139482, 7.037489], [2.355838, 8.139229, 8.620751], [1.178945, 6.10328, 10.599262], [0.008344, 8.141952, 12.55982], [2.363803, 8.126231, 14.147261], [3.533046, 10.165627, 7.032264], [5.882789, 10.17291, 8.612312], [4.711645, 8.133091, 10.587537], [3.529633, 10.163248, 12.54604], [5.891068, 10.155541, 14.115061], [8e-06, 4.066442, 7.03382], [2.356481, 4.067907, 8.617485], [1.173128, 2.033698, 10.585724], [-0.008088, 4.068791, 12.547362], [2.335518, 4.070012, 14.133513], [3.527864, 6.103944, 7.033848], [5.887679, 6.10041, 8.613142], [4.710614, 4.071271, 10.571994], [3.53191, 6.099714, 12.554], [5.899655, 6.092611, 14.134826], [7.065932, 8.140271, 7.028634], [-4.695215, 8.136312, 8.612968], [8.243429, 6.098526, 10.566757], [7.069447, 8.130563, 12.534841], [-4.677278, 8.143797, 14.120068], [0.00162, -0.010899, 7.02911], [2.355896, -0.003575, 8.610685], [8.239365, 10.174577, 10.584852], [-0.002713, -0.00985, 12.528325], [2.35067, 0.007374, 14.110659], [3.521113, 2.035034, 7.027864], [5.883916, 2.034167, 8.610639], [4.706064, 0.004259, 10.576027], [3.526094, 2.041815, 12.539399], [5.878511, 2.048812, 14.134765], [7.057803, 4.069109, 7.021379], [9.408902, 4.062946, 8.609932], [8.230449, 2.030777, 10.555888], [7.062872, 4.066806, 12.55125], [9.410864, 4.059383, 14.140438], [7.055974, -0.009364, 7.026881], [9.405758, -0.005982, 8.613723], [1.17665, 10.1775, 10.588301], [7.057737, 0.0007, 12.547545], [9.403478, -0.018995, 14.133303], [10.586273, 2.022376, 7.024213], [12.931971, 2.027421, 8.61252], [11.753924, -0.014339, 10.579023], [10.575167, 2.023058, 12.544974], [12.911734, 2.018831, 14.121759], [11.641966, 3.047631, 20.36233], [11.699022, 3.009835, 18.870346], [10.094136, 1.43772, 18.133726], [10.164708, 1.426335, 16.642072], [8.983991, 5.699475, 20.319092], [8.983638, 5.793373, 18.828096], [7.353908, 4.256948, 18.064699], [7.342416, 4.282659, 16.571441], [7.894681, 2.094273, 20.261898], [7.900438, 2.063616, 18.767904], [6.260109, 0.472617, 18.141372], [6.190158, 0.431083, 16.650084], [6.203219, 8.560989, 20.4862], [6.25111, 8.629196, 18.995781], [4.648845, 7.097379, 18.165603], [4.685631, 7.17755, 16.674503], [5.244076, 4.885483, 20.304818], [5.200013, 4.884479, 18.811503], [3.570021, 3.289658, 18.182279], [3.561199, 3.21963, 16.690505], [4.226253, 1.175957, 20.438065], [4.132369, 1.122122, 18.948859], [-4.588552, 11.755547, 18.38453], [-4.650034, 11.724622, 16.893267], [3.426095, 11.506028, 20.395337], [3.531534, 11.474729, 18.905976], [1.933131, 9.904949, 18.135956], [1.947046, 9.941291, 16.642608], [2.430824, 7.704029, 20.319322], [2.46349, 7.705048, 18.825912], [0.856448, 6.123436, 18.111423], [0.871988, 6.094602, 16.61769], [1.449469, 4.037377, 20.383668], [1.414385, 3.959034, 18.892666], [-0.209993, 2.354377, 18.282666], [-0.147963, 2.260453, 16.793633], [0.286343, 0.234264, 20.590294], [0.305944, 0.192652, 19.09881], [5.745511, 10.851401, 18.35081], [5.824713, 10.892931, 16.860491], [-0.218642, 10.507606, 20.342985], [-0.239812, 10.506967, 18.849449], [-1.893984, 8.941733, 18.196997], [-1.988776, 8.953965, 16.706368], [-1.293954, 6.696355, 20.320499], [-1.315027, 6.738802, 18.827435], [-2.949391, 5.186494, 18.115943], [-2.943244, 5.173134, 16.622364], [-3.975613, 9.477912, 20.513617], [-4.028693, 9.547594, 19.023554], [8.423725, 8.028135, 18.280947], [8.386344, 8.122215, 16.791345]]}}, "notes_on_the_results": {"warnings": ["Whatever its alignment is said to be, the junction has next to no gap, by HSE06's or r²SCAN's edges or at the k-points of the strained stack. Electrons can then cross between the sheets, which the stack's coarse k-mesh counts badly, so the dipole, the barriers and the type of alignment are unreliable.", "In this cell SiH ripples by 0.3 Å from crest to trough, in r²SCAN+rVV10. The spacing is between the faces' mean heights, and the binding is against the sheets held in that shape."]}, "run_times": ["HSE06 bands of a free sheet in our DFT code, on 12×12 k-points (5 atoms): 28 s on 16 vCPUs (Intel Xeon).", "HSE06 bands of a free sheet with spin–orbit coupling in our DFT code, on 12×12 k-points (5 atoms): 960 s on 16 vCPUs (Intel Xeon).", "r²SCAN bands of a free sheet with spin–orbit coupling in our DFT code, on 24×24 k-points (5 atoms): 79 s on 16 vCPUs (Intel Xeon).", "relaxation in r²SCAN+rVV10, in our DFT code (112 atoms): 199 s on 16 vCPUs (Intel Xeon).", "single point in r²SCAN+rVV10, in our DFT code, 3 runs (52 to 112 atoms): 12 to 74 s each on 16 vCPUs (AMD EPYC, Intel Xeon)."]}